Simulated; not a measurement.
{"formula": "NaMoSbO5", "space_group": "P2_1/c", "property": "surface energy and band edges", "of": {"face": "(1 1 0)", "termination": "Na, with O at 0.13 Å beneath it as cut"}, "method": {"name": "r²SCAN on a slab, with HSE06 for the band edges that are marked so", "program": "dft", "known_error": "In our tests on ten faces, ionisation energies were on average 0.4 eV off in HSE06 and 0.8 in r²SCAN, and up to 1.1 and 1.7 too low (MgO), and seven faces' affinities 0.3 and 0.4 eV off on average, and up to 0.9 and 1.2; the surface energy is untested."}, "notes": ["The band edges are the crystal's own, and leave out the face's states in the gap.", "The cut breaks 10.3 Na–O (2.38 to 2.53 Å) and 2.6 Sb–O (2.15 Å) bonds per nm², for the two new faces together.", "The slab is bare and stoichiometric. A learned potential (PET-OMat) chose its cut and starting positions, from which r²SCAN relaxed it, with its middle held. A reconstruction may have been missed.", "The values leave out spin–orbit coupling.", "The remaining notes are on the crystal's structure and ground state.", "In a wide-gap oxide of Ti, V, Nb, Ta, Mo or W, the gap in r²SCAN is typically 0 to 15% below the measured edge of absorption, by our tests."], "structure": {"cell": {"a": 8.567, "b": 10.89, "c": 5.636, "beta": 102.42}, "sites": [["Na", "4e", 0.0854, 0.1401, 0.0307], ["Mo", "4e", 0.2002, 0.5926, 0.0597], ["Sb", "4e", 0.4513, 0.1609, 0.8275], ["O", "4e", 0.0634, 0.6846, 0.1646], ["O", "4e", 0.1243, 0.5455, 0.7625], ["O", "4e", 0.2452, 0.0425, 0.7512], ["O", "4e", 0.3374, 0.2368, 0.0587], ["O", "4e", 0.3852, 0.6726, 0.0748]], "relaxed_in": "r²SCAN", "starting_structure": "a measured one from the Crystallography Open Database", "slab": {"atoms": 96, "thickness_A": 19.9, "surface_cell": {"a": 5.64, "b": 13.86, "gamma": 97.6}}}, "values": {"surface_energy_J_per_m2": 0.42, "ionisation_energy_eV": 6.23, "electron_affinity_eV": 2.65, "ionisation_energy_hse06_eV": 6.72, "electron_affinity_hse06_eV": 2.36, "gap_at_face_eV": 3.3, "filled_surface_states_above_valence_top_eV": 0.29, "tensile_surface_stress_averaged_over_directions_N_per_m": 0.0, "outer_atoms_move_out_from_slab_middle_A": {"Na": -0.32}}, "ground_state": {"method": "r²SCAN", "program": "dft", "energy_above_hull_meV_per_atom": 0, "magnetic_order": "none"}, "notes_on_the_results": {"notes": ["Another cut of this face gives 0.39 J/m²."]}, "run_times": {"this_property": ["The learned potential PET-OMat, first guess at the structure, which DFT may not use (32 atoms): 15 s on 4 vCPUs (Intel Xeon).", "The learned potential PET-OMat, screening and relaxations of candidate slabs, 4 runs: from 3.5 min (at most 128 atoms, 1 face) to 17 min (at most 128 atoms, 15 faces) on 16 vCPUs (Intel Xeon), summing to 29 min.", "r²SCAN relaxation in a fixed cell, 10 runs (cell with vacuum): from 38 s (64 atoms, 6 k-points, 10 steps) to 4.0 min (96 atoms, 6 k-points, 9 steps) on 16 vCPUs (Intel Xeon), summing to 17 min.", "r²SCAN single point, 16 runs: from 12 s (32 atoms, 32 k-points) to 2.5 min (160 atoms, 4 k-points, cell with vacuum) on 16 vCPUs (Intel Xeon), summing to 13 min.", "r²SCAN single point, 2 runs (32 atoms, 24 k-points): 42 to 44 s each on 4 vCPUs (Intel Xeon).", "r²SCAN single point with band energies, 5 runs (cell with vacuum): from 94 s (96 atoms, 8 k-points, bands at 18 k-points) to 4.6 min (160 atoms, 4 k-points, bands at 14 k-points) on 16 vCPUs (Intel Xeon), summing to 13 min.", "r²SCAN single point with band energies, 2 runs (32 atoms, 12 k-points, bands at 1 k-point): 32 to 34 s each on 4 vCPUs (Intel Xeon).", "HSE06 single point with band energies (32 atoms, 12 k-points, bands at 3 k-points): 45 s on 16 vCPUs (Intel Xeon).", "HSE06 single point, 5 runs (cell with vacuum): from 84 s (64 atoms, 3 k-points) to 5.8 min (96 atoms, 3 k-points) on 16 vCPUs (Intel Xeon), summing to 19 min.", "Together these used 25 vCPU-hours.", "These runs were for 5 cuts of its faces together."]}}